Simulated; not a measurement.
{"formula": "NiC4O4·6H2O", "space_group": "P2_1/c", "property": "relaxed structure and formation energy", "method": {"name": "r²SCAN+U+rVV10 (U = 2.4 eV on Ni)", "program": "dft", "known_error": "On molecular and organic crystals with hydrogen in our tests, none with a Hubbard U, it put 14 formation energies 0.1 eV per atom below their measured enthalpies, and made volumes 5% too small, on average. Its competing phases and elements may have used any of our builds. Put on one zero, their energies agreed within 0.13 meV per atom in nine of ten, but about one magnetic run in fifty ended in another state."}, "notes": ["A learned potential took the relaxation's first steps, and DFT finished it. No distortion of lower symmetry was looked for, except any that an order of spins or orbitals brings, so the crystal may be unstable against one.", "The hull is built from a list of measured and predicted phases of these elements, in the same method. Most of those were relaxed by a learned potential and then loosely by DFT, which in a few left the potential's cell as it was.", "The energies of the metals with a U, and of O₂, F₂ and Cl₂, each have a shift that is fitted to measured formation enthalpies.", "The formation energy leaves out zero-point energy, which matters with so much hydrogen.", "A label such as H1 counts that element's sites, in the structure's order.", "The formation energy is relative to Ni's fitted energy, H₂ molecules, graphite and O₂'s fitted energy.", "Our list of phases has no other structure of this formula, so none was compared.", "In our tests on oxides of divalent Mn or Ni, the gap in r²SCAN with a U was mostly too narrow, by up to 1.8 eV.", "r²SCAN+U+rVV10 can choose the wrong magnetic order, or give one to a crystal that really has none."], "caution": "Some of these results are doubtful; see the notes after them.", "structure": {"cell": {"a": 8.884, "b": 10.261, "c": 4.968, "beta": 95.8}, "sites": [["Ni", "2a", 0, 0, 0], ["H", "4e", 0.0047, 0.2437, 0.8185], ["H", "4e", 0.141, 0.5674, 0.0816], ["H", "4e", 0.166, 0.1775, 0.8781], ["H", "4e", 0.2209, 0.6349, 0.3436], ["H", "4e", 0.3741, 0.7256, 0.6753], ["H", "4e", 0.4852, 0.6652, 0.481], ["C", "4e", 0.3127, 0.0565, 0.2494], ["C", "4e", 0.4429, 0.0166, 0.4322], ["O", "4e", 0.0615, 0.1632, 0.7976], ["O", "4e", 0.1204, 0.6118, 0.25], ["O", "4e", 0.1857, 0.0072, 0.2869], ["O", "4e", 0.3354, 0.1356, 0.0656], ["O", "4e", 0.3792, 0.6933, 0.4909]], "relaxed_in": "r²SCAN+U+rVV10 (U = 2.4 eV on Ni)", "before_relaxation": {"source": "a calculated one from the Materials Cloud three-dimensional crystals database, as copied in the data set Massive Atomic Diversity", "space_group": "P2_1/c", "cell": {"a": 8.791, "b": 10.409, "c": 4.953, "beta": 95.17}, "sites": [["Ni", "2a", 0, 0, 0], ["H", "4e", 0.0074, 0.2414, 0.8238], ["H", "4e", 0.1356, 0.57, 0.0744], ["H", "4e", 0.1718, 0.1711, 0.8864], ["H", "4e", 0.2196, 0.6379, 0.3382], ["H", "4e", 0.372, 0.7313, 0.6507], ["H", "4e", 0.4864, 0.664, 0.4596], ["C", "4e", 0.3122, 0.0509, 0.2461], ["C", "4e", 0.4419, 0.0138, 0.43], ["O", "4e", 0.0649, 0.1603, 0.8006], ["O", "4e", 0.1151, 0.6144, 0.2471], ["O", "4e", 0.1834, 0.0009, 0.2817], ["O", "4e", 0.3366, 0.1298, 0.0609], ["O", "4e", 0.378, 0.6962, 0.4638]]}}, "values": {"formation_energy_eV_per_atom": -0.959, "energy_above_hull_meV_per_atom": 120, "band_gap_eV": 3.27, "gap_is_direct": true, "least_direct_gap_eV": 3.27, "density_g_per_cm3": 2.06, "volume_Å3_per_atom": 8.34, "magnetic_order": "ferromagnetic", "kind_of_order_is_decided_in_this_method": false, "net_moment_μB_per_formula_unit": 2.0, "dimensions_of_bonding": 1, "is_polar": false, "nearest_neighbours_Å": {"H–O": 0.98, "C–C": 1.21, "C–O": 1.25, "Ni–O": 2.06}, "neighbours": {"Ni": "6 O (2 at 2.06 and 4 at 2.07 Å) [NiO₆ octahedron, angles 86 to 94°]", "H1 and H5": "1 O at 0.98 Å, facing 1 O at 1.77 to 1.86 Å (O–H···O 163 to 171°)", "H2, H3, H4 and H6": "1 O at 0.98 to 0.99 Å, facing 1 O at 1.63 to 1.74 Å (O–H···O 155 to 177°)", "C1": "2 O at 1.25 and 1.27 Å (125° apart) and 1 C at 1.46 Å", "C2": "2 C at 1.21 and 1.46 Å (175° apart)", "O1 and O2": "2 H at 0.98 to 0.99 Å (106 to 108° apart) and 1 Ni at 2.06 to 2.07 Å", "O3": "1 C at 1.27 Å and 1 Ni at 2.07 Å (C–O–Ni 125°)", "O4": "1 C at 1.25 Å", "O5": "2 H at 0.98 and 0.99 Å (106° apart)"}, "lowest_mixture_of_other_formulas": [{"formula": "H2O", "space_group": "R-3", "share_of_atoms": 0.667, "formation_energy_eV_per_atom": -1.085, "structure_is_from": "the Materials Project"}, {"formula": "NiCO3", "space_group": "R-3c", "share_of_atoms": 0.185, "formation_energy_eV_per_atom": -1.495, "structure_is_from": "the Materials Project"}, {"formula": "C", "share_of_atoms": 0.093}, {"formula": "CO2", "space_group": "Pa-3", "share_of_atoms": 0.056, "formation_energy_eV_per_atom": -1.419, "structure_is_from": "the Materials Project"}], "energy_above_that_mixture_meV_per_atom": 120}, "notes_on_the_results": {"notes": ["The lowest orders that were compared lie within 1 meV per magnetic atom of each other, so in this method the crystal would order only below about 10 K, if at all, unless other pairs of spins couple more strongly.", "The strongest bonds, judged by their lengths, form chains and separate H₂O groups, and the shortest contact between those is H–O at 1.63 Å. Between atoms other than H it is O–O at 2.62 Å.", "The magnetic order is undecided, since the lowest states are too close to rank with confidence.", "Occupations of the d shells' natural orbitals, out of 1 for each spin, with U = 2.4 eV on Ni: Ni, majority 1.00 × 4, 0.99 and minority 1.00 × 2, 0.99, 0.13, 0.12.", "The band gap is direct, at the zone-boundary point k = (0.5, 0, 0). Both edges of the gap belong to the majority spin. Here k is in the reciprocal axes of the conventional cell."]}, "run_times": {"relaxation_and_ground_state": ["The learned potential PET-OMat, first guess at the structure, which DFT may not use (54 atoms): 20 s on 4 vCPUs (AMD EPYC).", "r²SCAN+U+rVV10 single point, 12 runs: from 7 s (54 atoms, 16 k-points, light settings) to 20 s (108 atoms, 8 k-points, spin-polarised, light settings) on 16 vCPUs, summing to 2.7 min.", "r²SCAN+U+rVV10 relaxation, 3 runs (54 atoms, spin-polarised): from 28 s to 51 s (both of those: 96 k-points, 2 steps) on 16 vCPUs (AMD EPYC), summing to 2.1 min.", "r²SCAN+U+rVV10 single point with band energies, 2 runs (54 atoms, 96 k-points, spin-polarised): 23 s (bands at 11 k-points) and 35 s (bands at 63 k-points) on 16 vCPUs (AMD EPYC).", "Together these used 94 vCPU-minutes."]}}